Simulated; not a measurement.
{"formula": "MgFePt2", "space_group": "P4/mmm", "property": "Bader charges", "method": {"name": "r²SCAN, with Bader's analysis of the density", "program": "our DFT code", "known_error": "In our tests on over 100 crystals, our DFT code's and VASP's mean charges of an element differed by 0.01 e in the median, and by about 0.3 e at most, in perchlorates, where our DFT code's match a calculation with all the electrons."}, "notes": ["A Bader charge is not an oxidation state: in a salt it's usually smaller, and in an alloy it also counts how the atoms share the space.", "Our own script averages the atoms' charges, and gives any maximum of the density on a bond between two like atoms of a non-metal or metalloid to those atoms.", "Electrons between the atoms, as in an electride, count as an atom's unless the density has a maximum there.", "The values leave out spin–orbit coupling.", "The remaining notes are on the crystal's structure and ground state.", "r²SCAN puts the magnetic metals Cr, Fe and Co too low in energy beside many of their compounds, so one that has been made can seem unstable, most of all where that element is among its competing phases.", "r²SCAN can give a metal moments that are too large, or that the real one lacks, and can choose the wrong order."], "caution": "The crystal's structure or ground state is in some doubt; see the notes after the results.", "values": {"mean_charges_e": {"Mg": 1.61, "Fe": 0.89, "Pt": -1.25}, "mean_basin_volumes_Å3": {"Mg": 5.3, "Fe": 9.6, "Pt": 22.2}}, "structure": {"cell": {"a": 2.874, "c": 7.176}, "sites": [["Mg", "1a", 0, 0, 0], ["Fe", "1b", 0, 0, 0.5], ["Pt", "2h", 0.5, 0.5, 0.267]], "relaxed_in": "r²SCAN", "starting_structure": "a calculated one from the Alexandria database"}, "ground_state": {"method": "r²SCAN", "program": "our DFT code", "energy_above_hull_meV_per_atom": 31, "magnetic_order": "antiferromagnetic", "kind_of_order_is_decided_in_this_method": false}, "notes_on_the_results": {"notes": ["The remaining notes are on the crystal's structure and ground state.", "The magnetic order is undecided, since the lowest states are too close to rank with confidence.", "Against the structure on which the magnetic orders were first compared, the lowest one's relaxation shifts atoms by up to 0.04 Å."]}, "run_times": {"this_property": ["Our DFT code, r²SCAN single point with Bader charges (8 atoms, 1,728 k-points, spin-polarised): 22 s on 16 vCPUs (AMD EPYC)."]}}